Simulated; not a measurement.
{"material": "amorphous La₀.₇Ga₀.₃O₁.₅ on GaN", "family": "amorphous insulators on GaN and silicon carbide", "design": {"channel": "GaN", "host": "La", "guest": "Ga", "share": 0.3, "nitrogen": 0}, "what": "one periodic stack of amorphous La₀.₇Ga₀.₃O₁.₅ and GaN(0001), with two interfaces", "formula": "Ga132La28H18N120O69", "method": "Quenched from the melt with the learned potential PET-MAD, and partly relaxed in r²SCAN with the channel's inner planes held. The barriers use this stack's line-up, HSE06 edges for the channel, and dielectric-dependent PBE0 edges for the vibrating glass. The channel is two mirrored halves, whose backs are capped with hydrogen and face each other across a gap.", "check_against_measurements": {"summary": "Barriers for holes were compared with 18 photoemission values from three groups, mostly of simple oxides on GaN. A change of insulator within one group's values was 0.63 eV off, against 1.03 eV for predicting no change, but among the metal oxides alone it was hardly better than predicting no change. Barriers for electrons failed the same check (1.6 eV off, no better than no change), and oxynitrides, the interface's own dipole and the other properties are unchecked.", "properties": {"barrier for holes": {"bar": "missed, with an error in a change of 0.63 eV, where 0.5 was allowed and predicting no change gives 1.03", "least_change_taken_as_resolved": "0.65 eV"}}, "failed": {"barrier for electrons": "an error in a change of 1.63 eV, against a bar of 0.50 and 1.60 for predicting no change"}}, "known_limit": "Against 12 measured cases on GaN and SiC, ten of this method's conduction edges were within about 0.8 eV, as often high as low. MgO's was about 3 eV too low, and that of an oxide of Al and Ti 1.5 eV too high. So a change in the barrier for electrons between insulators was no better than predicting none.", "caveats": ["By our own rule, a cell is partly crystallised if its cations' strongest Bragg peak is over half a perfect crystal's. Glassy ones have 0.15 to 0.4 of it, and some lie between.", "The hybrid's gaps of these glasses can miss those of real films by about 2 eV either way. Silica's is 9.9 eV against a measured 8.9 (Afanas'ev and Stesmans, 2000), and MgO's barriers on GaN are 2.3 eV for holes and 0.1 for electrons, against a measured 1.2 and 2.8 (Supardan and colleagues, 2019)."], "against_photoemission": "This very pair wasn't compared. In the check's La₂O₃ on GaN, the barrier for holes is 0.97 eV below one group's measured value. This design may miss by another amount.", "quench_ps": 13.8, "partly_crystallised": false, "strongest_bragg_peak_of_the_cations": 0.355, "barriers_ev": {"electrons": 1.784, "holes": 0.367}, "r2scan_gap_at_one_k_point_ev": 2.149, "largest_force_left_ev_angstrom": 0.086, "structure_from_learned_potential": {"lattice_angstrom": [[9.567, 5.524, 0.0], [-9.567, 5.524, 0.0], [0.0, 0.0, 47.0]], "sites_fractional": [["Ga", 0.9795, 0.4873, 0.5944], ["Ga", 0.1612, 0.826, 0.5984], ["Ga", 0.9989, 0.0027, 0.589], ["Ga", 0.1649, 0.3315, 0.5982], ["Ga", 0.3205, 0.6591, 0.5983], ["Ga", 0.336, 0.1619, 0.5983], ["Ga", 0.4975, 0.4937, 0.5979], ["Ga", 0.6578, 0.8319, 0.6], ["Ga", 0.5002, 0.0014, 0.5968], ["Ga", 0.689, 0.3406, 0.5975], ["Ga", 0.8296, 0.6692, 0.5879], ["Ga", 0.8311, 0.1632, 0.5985], ["N", 0.1534, 0.6569, 0.5834], ["N", 0.3283, 0.9938, 0.5839], ["N", 0.1698, 0.1667, 0.5831], ["N", 0.3318, 0.4964, 0.5839], ["N", 0.4915, 0.8283, 0.5841], ["N", 0.5083, 0.33, 0.5854], ["N", 0.6606, 0.667, 0.5846], ["N", 0.8272, 0.9934, 0.5831], ["N", 0.6695, 0.1672, 0.583], ["N", 0.8295, 0.5075, 0.5783], ["N", 0.9992, 0.8351, 0.5827], ["N", 0.9981, 0.3277, 0.5837], ["Ga", 0.1656, 0.6655, 0.5419], ["Ga", 0.3332, 0.9995, 0.5422], ["Ga", 0.1698, 0.1693, 0.541], ["Ga", 0.3328, 0.5, 0.5423], ["Ga", 0.4982, 0.8325, 0.5425], ["Ga", 0.502, 0.333, 0.5428], ["Ga", 0.6629, 0.6668, 0.5413], ["Ga", 0.83, 0.9992, 0.5412], ["Ga", 0.6669, 0.1668, 0.5418], ["Ga", 0.8327, 0.4989, 0.5384], ["Ga", 0.0023, 0.8338, 0.5399], ["Ga", 0.0001, 0.3318, 0.5419], ["N", 0.0, 0.5, 0.5281], ["N", 0.1667, 0.8333, 0.5281], ["N", 0.0, 0.0, 0.5281], ["N", 0.1667, 0.3333, 0.5281], ["N", 0.3333, 0.6667, 0.5281], ["N", 0.3333, 0.1667, 0.5281], ["N", 0.5, 0.5, 0.5281], ["N", 0.6667, 0.8333, 0.5281], ["N", 0.5, 0.0, 0.5281], ["N", 0.6667, 0.3333, 0.5281], ["N", 0.8333, 0.6667, 0.5281], ["N", 0.8333, 0.1667, 0.5281], ["Ga", 0.0, 0.5, 0.4865], ["Ga", 0.1667, 0.8333, 0.4865], ["Ga", 0.0, 0.0, 0.4865], ["Ga", 0.1667, 0.3333, 0.4865], ["Ga", 0.3333, 0.6667, 0.4865], ["Ga", 0.3333, 0.1667, 0.4865], ["Ga", 0.5, 0.5, 0.4865], ["Ga", 0.6667, 0.8333, 0.4865], ["Ga", 0.5, 0.0, 0.4865], ["Ga", 0.6667, 0.3333, 0.4865], ["Ga", 0.8333, 0.6667, 0.4865], ["Ga", 0.8333, 0.1667, 0.4865], ["N", 0.1667, 0.6667, 0.4728], ["N", 0.3333, 1.0, 0.4728], ["N", 0.1667, 0.1667, 0.4728], ["N", 0.3333, 0.5, 0.4728], ["N", 0.5, 0.8333, 0.4728], ["N", 0.5, 0.3333, 0.4728], ["N", 0.6667, 0.6667, 0.4728], ["N", 0.8333, 1.0, 0.4728], ["N", 0.6667, 0.1667, 0.4728], ["N", 0.8333, 0.5, 0.4728], ["N", 0.0, 0.8333, 0.4728], ["N", 1.0, 0.3333, 0.4728], ["Ga", 0.1667, 0.6667, 0.4312], ["Ga", 0.3333, 1.0, 0.4312], ["Ga", 0.1667, 0.1667, 0.4312], ["Ga", 0.3333, 0.5, 0.4312], ["Ga", 0.5, 0.8333, 0.4312], ["Ga", 0.5, 0.3333, 0.4312], ["Ga", 0.6667, 0.6667, 0.4312], ["Ga", 0.8333, 1.0, 0.4312], ["Ga", 0.6667, 0.1667, 0.4312], ["Ga", 0.8333, 0.5, 0.4312], ["Ga", 0.0, 0.8333, 0.4312], ["Ga", 1.0, 0.3333, 0.4312], ["N", 0.0, 0.5, 0.4176], ["N", 0.1667, 0.8333, 0.4176], ["N", 0.0, 0.0, 0.4176], ["N", 0.1667, 0.3333, 0.4176], ["N", 0.3333, 0.6667, 0.4176], ["N", 0.3333, 0.1667, 0.4176], ["N", 0.5, 0.5, 0.4176], ["N", 0.6667, 0.8333, 0.4176], ["N", 0.5, 0.0, 0.4176], ["N", 0.6667, 0.3333, 0.4176], ["N", 0.8333, 0.6667, 0.4176], ["N", 0.8333, 0.1667, 0.4176], ["Ga", 0.0, 0.5, 0.3759], ["Ga", 0.1667, 0.8333, 0.3759], ["Ga", 0.0, 0.0, 0.3759], ["Ga", 0.1667, 0.3333, 0.3759], ["Ga", 0.3333, 0.6667, 0.3759], ["Ga", 0.3333, 0.1667, 0.3759], ["Ga", 0.5, 0.5, 0.3759], ["Ga", 0.6667, 0.8333, 0.3759], ["Ga", 0.5, 0.0, 0.3759], ["Ga", 0.6667, 0.3333, 0.3759], ["Ga", 0.8333, 0.6667, 0.3759], ["Ga", 0.8333, 0.1667, 0.3759], ["N", 0.1667, 0.6667, 0.3623], ["N", 0.3333, 1.0, 0.3623], ["N", 0.1667, 0.1667, 0.3623], ["N", 0.3333, 0.5, 0.3623], ["N", 0.5, 0.8333, 0.3623], ["N", 0.5, 0.3333, 0.3623], ["N", 0.6667, 0.6667, 0.3623], ["N", 0.8333, 1.0, 0.3623], ["N", 0.6667, 0.1667, 0.3623], ["N", 0.8333, 0.5, 0.3623], ["N", 0.0, 0.8333, 0.3623], ["N", 1.0, 0.3333, 0.3623], ["H", 0.3333, 1.0, 0.3406], ["H", 0.1667, 0.1667, 0.3406], ["H", 0.3333, 0.5, 0.3406], ["H", 0.5, 0.8333, 0.3406], ["H", 0.6667, 0.6667, 0.3406], ["H", 0.6667, 0.1667, 0.3406], ["H", 0.8333, 0.5, 0.3406], ["H", 0.0, 0.8333, 0.3406], ["H", 1.0, 0.3333, 0.3406], ["Ga", 0.9979, 0.5033, 0.9991], ["Ga", 0.1754, 0.832, 0.0016], ["Ga", 0.0028, 0.9952, 0.9988], ["Ga", 0.1735, 0.3305, 0.9975], ["Ga", 0.3275, 0.6513, 0.9986], ["Ga", 0.3344, 0.1686, 0.0019], ["Ga", 0.5087, 0.4982, 0.9998], ["Ga", 0.6675, 0.8335, 0.0083], ["Ga", 0.5055, 0.0054, 0.0006], ["Ga", 0.6639, 0.3265, 0.0026], ["Ga", 0.8408, 0.669, 0.9986], ["Ga", 0.8425, 0.1716, 0.9972], ["N", 0.1688, 0.661, 0.0141], ["N", 0.3392, 0.0029, 0.0144], ["N", 0.1638, 0.1631, 0.0135], ["N", 0.3394, 0.4945, 0.0132], ["N", 0.4958, 0.8289, 0.0117], ["N", 0.5013, 0.3327, 0.0154], ["N", 0.6739, 0.6692, 0.0138], ["N", 0.8368, 0.0014, 0.0127], ["N", 0.6753, 0.164, 0.0143], ["N", 0.8307, 0.4993, 0.0135], ["N", 0.0058, 0.8318, 0.0135], ["N", 0.0074, 0.3377, 0.0117], ["Ga", 0.1664, 0.6652, 0.0554], ["Ga", 0.3338, 0.0007, 0.0557], ["Ga", 0.1662, 0.1669, 0.055], ["Ga", 0.3336, 0.4985, 0.0548], ["Ga", 0.4967, 0.8324, 0.0557], ["Ga", 0.5, 0.3333, 0.0561], ["Ga", 0.6677, 0.6645, 0.0561], ["Ga", 0.8366, 0.0033, 0.0556], ["Ga", 0.6685, 0.1664, 0.0555], ["Ga", 0.8336, 0.5003, 0.0552], ["Ga", 0.0006, 0.8332, 0.055], ["Ga", 0.0017, 0.3345, 0.0541], ["N", 0.0, 0.5, 0.0689], ["N", 0.1667, 0.8333, 0.0689], ["N", 0.0, 0.0, 0.0689], ["N", 0.1667, 0.3333, 0.0689], ["N", 0.3333, 0.6667, 0.0689], ["N", 0.3333, 0.1667, 0.0689], ["N", 0.5, 0.5, 0.0689], ["N", 0.6667, 0.8333, 0.0689], ["N", 0.5, 0.0, 0.0689], ["N", 0.6667, 0.3333, 0.0689], ["N", 0.8333, 0.6667, 0.0689], ["N", 0.8333, 0.1667, 0.0689], ["Ga", 0.0, 0.5, 0.1105], ["Ga", 0.1667, 0.8333, 0.1105], ["Ga", 0.0, 0.0, 0.1105], ["Ga", 0.1667, 0.3333, 0.1105], ["Ga", 0.3333, 0.6667, 0.1105], ["Ga", 0.3333, 0.1667, 0.1105], ["Ga", 0.5, 0.5, 0.1105], ["Ga", 0.6667, 0.8333, 0.1105], ["Ga", 0.5, 0.0, 0.1105], ["Ga", 0.6667, 0.3333, 0.1105], ["Ga", 0.8333, 0.6667, 0.1105], ["Ga", 0.8333, 0.1667, 0.1105], ["N", 0.1667, 0.6667, 0.1241], ["N", 0.3333, 1.0, 0.1241], ["N", 0.1667, 0.1667, 0.1241], ["N", 0.3333, 0.5, 0.1241], ["N", 0.5, 0.8333, 0.1241], ["N", 0.5, 0.3333, 0.1241], ["N", 0.6667, 0.6667, 0.1241], ["N", 0.8333, 1.0, 0.1241], ["N", 0.6667, 0.1667, 0.1241], ["N", 0.8333, 0.5, 0.1241], ["N", 0.0, 0.8333, 0.1241], ["N", 1.0, 0.3333, 0.1241], ["Ga", 0.1667, 0.6667, 0.1658], ["Ga", 0.3333, 1.0, 0.1658], ["Ga", 0.1667, 0.1667, 0.1658], ["Ga", 0.3333, 0.5, 0.1658], ["Ga", 0.5, 0.8333, 0.1658], ["Ga", 0.5, 0.3333, 0.1658], ["Ga", 0.6667, 0.6667, 0.1658], ["Ga", 0.8333, 1.0, 0.1658], ["Ga", 0.6667, 0.1667, 0.1658], ["Ga", 0.8333, 0.5, 0.1658], ["Ga", 0.0, 0.8333, 0.1658], ["Ga", 1.0, 0.3333, 0.1658], ["N", 0.0, 0.5, 0.1794], ["N", 0.1667, 0.8333, 0.1794], ["N", 0.0, 0.0, 0.1794], ["N", 0.1667, 0.3333, 0.1794], ["N", 0.3333, 0.6667, 0.1794], ["N", 0.3333, 0.1667, 0.1794], ["N", 0.5, 0.5, 0.1794], ["N", 0.6667, 0.8333, 0.1794], ["N", 0.5, 0.0, 0.1794], ["N", 0.6667, 0.3333, 0.1794], ["N", 0.8333, 0.6667, 0.1794], ["N", 0.8333, 0.1667, 0.1794], ["Ga", 0.0, 0.5, 0.221], ["Ga", 0.1667, 0.8333, 0.221], ["Ga", 0.0, 0.0, 0.221], ["Ga", 0.1667, 0.3333, 0.221], ["Ga", 0.3333, 0.6667, 0.221], ["Ga", 0.3333, 0.1667, 0.221], ["Ga", 0.5, 0.5, 0.221], ["Ga", 0.6667, 0.8333, 0.221], ["Ga", 0.5, 0.0, 0.221], ["Ga", 0.6667, 0.3333, 0.221], ["Ga", 0.8333, 0.6667, 0.221], ["Ga", 0.8333, 0.1667, 0.221], ["N", 0.1667, 0.6667, 0.2347], ["N", 0.3333, 1.0, 0.2347], ["N", 0.1667, 0.1667, 0.2347], ["N", 0.3333, 0.5, 0.2347], ["N", 0.5, 0.8333, 0.2347], ["N", 0.5, 0.3333, 0.2347], ["N", 0.6667, 0.6667, 0.2347], ["N", 0.8333, 1.0, 0.2347], ["N", 0.6667, 0.1667, 0.2347], ["N", 0.8333, 0.5, 0.2347], ["N", 0.0, 0.8333, 0.2347], ["N", 1.0, 0.3333, 0.2347], ["H", 0.3333, 1.0, 0.2564], ["H", 0.1667, 0.1667, 0.2564], ["H", 0.3333, 0.5, 0.2564], ["H", 0.5, 0.8333, 0.2564], ["H", 0.6667, 0.6667, 0.2564], ["H", 0.6667, 0.1667, 0.2564], ["H", 0.8333, 0.5, 0.2564], ["H", 0.0, 0.8333, 0.2564], ["H", 1.0, 0.3333, 0.2564], ["La", 0.2933, 0.4002, 0.7365], ["La", 0.751, 0.4588, 0.9344], ["O", 0.8076, 0.0722, 0.8817], ["O", 0.5613, 0.5184, 0.9621], ["O", 0.5693, 0.2148, 0.9123], ["O", 0.8217, 0.1176, 0.6357], ["La", 0.5982, 0.394, 0.6914], ["O", 0.2068, 0.8729, 0.8574], ["O", 0.3807, 0.4549, 0.8437], ["O", 0.3692, 0.3075, 0.8997], ["Ga", 0.669, 0.4604, 0.7569], ["O", 0.1305, 0.8051, 0.6361], ["O", 0.6305, 0.8273, 0.6385], ["La", 0.3728, 0.2791, 0.8057], ["O", 0.6778, 0.5852, 0.9055], ["La", 0.1552, 0.1338, 0.9289], ["O", 0.6586, 0.3147, 0.7322], ["O", 0.5699, 0.7752, 0.9172], ["O", 0.3641, 0.387, 0.6872], ["La", 0.398, 0.0976, 0.8751], ["La", 0.9105, 0.7373, 0.7205], ["O", 0.9135, 0.6509, 0.8512], ["La", 0.9549, 0.5832, 0.8058], ["La", 0.6242, 0.8972, 0.7207], ["Ga", 0.9349, 0.0364, 0.7373], ["O", 0.8445, 0.4082, 0.6251], ["O", 0.6575, 0.5742, 0.7282], ["Ga", 0.7586, 0.098, 0.7871], ["O", 0.8037, 0.1017, 0.7489], ["O", 0.9759, 0.5195, 0.96], ["O", 0.151, 0.7394, 0.6956], ["O", 0.3674, 0.7244, 0.8454], ["O", 0.5177, 0.0314, 0.6352], ["La", 0.0023, 0.8905, 0.8506], ["O", 0.8386, 0.8712, 0.7566], ["O", 0.6309, 0.1653, 0.7875], ["O", 0.2805, 0.0061, 0.9201], ["O", 0.3213, 0.6132, 0.9595], ["Ga", 0.1433, 0.8924, 0.7809], ["O", 0.7211, 0.7516, 0.8424], ["O", 0.1829, 0.6597, 0.9043], ["O", 0.2739, 0.6293, 0.6361], ["O", 0.2099, 0.8214, 0.9642], ["La", 0.4392, 0.5142, 0.9265], ["Ga", 0.6411, 0.2267, 0.8249], ["O", 0.1869, 0.7464, 0.7875], ["La", 0.9424, 0.295, 0.8596], ["O", 0.8379, 0.5427, 0.6879], ["Ga", 0.2663, 0.3135, 0.8692], ["La", 0.4248, 0.8897, 0.802], ["O", 0.8731, 0.3508, 0.9054], ["O", 0.878, 0.9398, 0.702], ["O", 0.6621, 0.9275, 0.8043], ["La", 0.6187, 0.883, 0.8618], ["La", 0.7846, 0.8137, 0.9318], ["O", 0.8696, 0.1828, 0.9583], ["La", 0.4364, 0.1142, 0.7438], ["Ga", 0.6452, 0.9972, 0.6553], ["O", 0.4449, 0.9074, 0.8896], ["La", 0.0728, 0.7801, 0.9279], ["O", 0.1276, 0.4717, 0.823], ["Ga", 0.0778, 0.3531, 0.7912], ["Ga", 0.4573, 0.1439, 0.9448], ["O", 0.2052, 0.1458, 0.8506], ["La", 0.6882, 0.7339, 0.7922], ["La", 0.3219, 0.9525, 0.6675], ["O", 0.0784, 0.2004, 0.725], ["O", 0.8817, 0.5514, 0.755], ["La", 0.9736, 0.1693, 0.6755], ["O", 0.4314, 0.6484, 0.793], ["O", 0.0166, 0.3912, 0.69], ["O", 0.4855, 0.4778, 0.6368], ["O", 0.7373, 0.0911, 0.6897], ["O", 0.5171, 0.0212, 0.9607], ["O", 0.8548, 0.6832, 0.9588], ["La", 0.7198, 0.128, 0.9223], ["O", 0.4507, 0.3306, 0.7574], ["O", 0.189, 0.325, 0.9578], ["La", 0.8832, 0.3449, 0.7296], ["O", 0.4873, 0.8692, 0.6811], ["O", 0.9837, 0.8212, 0.8022], ["O", 0.9176, 0.2096, 0.8071], ["O", 0.4524, 0.9056, 0.7498], ["La", 0.6827, 0.528, 0.8568], ["La", 0.4292, 0.6384, 0.6678], ["O", 0.9748, 0.8981, 0.9025], ["O", 0.324, 0.1582, 0.6375], ["O", 0.3372, 0.184, 0.9629], ["O", 0.4296, 0.1478, 0.6964], ["O", 0.2099, 0.3083, 0.7839], ["O", 0.1466, 0.8942, 0.7421], ["O", 0.809, 0.3736, 0.8356], ["O", 0.1609, 0.3001, 0.637], ["O", 0.6755, 0.5085, 0.7958], ["O", 0.3138, 0.0452, 0.7916], ["Ga", 0.2736, 0.7669, 0.8726], ["O", 0.3808, 0.633, 0.7181], ["La", 0.228, 0.7003, 0.7385], ["La", 0.3906, 0.8168, 0.9353], ["La", 0.0282, 0.5713, 0.6615], ["O", 0.0888, 0.4518, 0.7583], ["O", 0.5594, 0.0534, 0.8424], ["O", 0.1371, 0.3373, 0.8901], ["La", 0.0797, 0.4298, 0.9334], ["Ga", 0.3253, 0.3147, 0.651], ["Ga", 0.3231, 0.5646, 0.8242], ["O", 0.5272, 0.2869, 0.8411], ["O", 0.6338, 0.2893, 0.9646], ["O", 0.9909, 0.9763, 0.9599]]}, "structure_after_r2scan": {"lattice_angstrom": [[9.567, 5.524, 0.0], [-9.567, 5.524, 0.0], [0.0, 0.0, 47.0]], "sites_fractional": [["Ga", 0.9798, 0.4889, 0.595], ["Ga", 0.1642, 0.8318, 0.5982], ["Ga", 0.9988, 0.0039, 0.5902], ["Ga", 0.1646, 0.334, 0.5982], ["Ga", 0.3196, 0.6618, 0.5987], ["Ga", 0.336, 0.1657, 0.5986], ["Ga", 0.4981, 0.497, 0.5986], ["Ga", 0.6572, 0.8341, 0.6006], ["Ga", 0.5009, 0.0048, 0.5971], ["Ga", 0.689, 0.342, 0.598], ["Ga", 0.8297, 0.67, 0.5888], ["Ga", 0.8311, 0.1648, 0.5986], ["N", 0.1529, 0.66, 0.5835], ["N", 0.3306, 0.999, 0.5837], ["N", 0.169, 0.1685, 0.5832], ["N", 0.3321, 0.4992, 0.5841], ["N", 0.4913, 0.8308, 0.5842], ["N", 0.5085, 0.3334, 0.5856], ["N", 0.661, 0.6692, 0.5847], ["N", 0.8271, 0.9946, 0.5833], ["N", 0.6704, 0.1698, 0.5829], ["N", 0.8294, 0.5085, 0.5785], ["N", 0.999, 0.8365, 0.5826], ["N", 0.9978, 0.3299, 0.5836], ["Ga", 0.1653, 0.6657, 0.5423], ["Ga", 0.3337, 0.0004, 0.5424], ["Ga", 0.1694, 0.1692, 0.5414], ["Ga", 0.3329, 0.5004, 0.5427], ["Ga", 0.498, 0.8328, 0.5428], ["Ga", 0.5023, 0.3335, 0.5432], ["Ga", 0.663, 0.6671, 0.5418], ["Ga", 0.8301, 0.9992, 0.5416], ["Ga", 0.6671, 0.1672, 0.542], ["Ga", 0.8327, 0.4991, 0.5388], ["Ga", 0.002, 0.834, 0.5403], ["Ga", 0.9999, 0.3322, 0.5421], ["N", 0.0, 0.5, 0.5281], ["N", 0.1667, 0.8333, 0.5281], ["N", 0.0, 0.0, 0.5281], ["N", 0.1667, 0.3333, 0.5281], ["N", 0.3333, 0.6667, 0.5281], ["N", 0.3333, 0.1667, 0.5281], ["N", 0.5, 0.5, 0.5281], ["N", 0.6667, 0.8333, 0.5281], ["N", 0.5, 0.0, 0.5281], ["N", 0.6667, 0.3333, 0.5281], ["N", 0.8333, 0.6667, 0.5281], ["N", 0.8333, 0.1667, 0.5281], ["Ga", 0.0, 0.5, 0.4865], ["Ga", 0.1667, 0.8333, 0.4865], ["Ga", 0.0, 0.0, 0.4865], ["Ga", 0.1667, 0.3333, 0.4865], ["Ga", 0.3333, 0.6667, 0.4865], ["Ga", 0.3333, 0.1667, 0.4865], ["Ga", 0.5, 0.5, 0.4865], ["Ga", 0.6667, 0.8333, 0.4865], ["Ga", 0.5, 0.0, 0.4865], ["Ga", 0.6667, 0.3333, 0.4865], ["Ga", 0.8333, 0.6667, 0.4865], ["Ga", 0.8333, 0.1667, 0.4865], ["N", 0.1667, 0.6667, 0.4728], ["N", 0.3333, 1.0, 0.4728], ["N", 0.1667, 0.1667, 0.4728], ["N", 0.3333, 0.5, 0.4728], ["N", 0.5, 0.8333, 0.4728], ["N", 0.5, 0.3333, 0.4728], ["N", 0.6667, 0.6667, 0.4728], ["N", 0.8333, 1.0, 0.4728], ["N", 0.6667, 0.1667, 0.4728], ["N", 0.8333, 0.5, 0.4728], ["N", 0.0, 0.8333, 0.4728], ["N", 1.0, 0.3333, 0.4728], ["Ga", 0.1667, 0.6667, 0.4312], ["Ga", 0.3333, 1.0, 0.4312], ["Ga", 0.1667, 0.1667, 0.4312], ["Ga", 0.3333, 0.5, 0.4312], ["Ga", 0.5, 0.8333, 0.4312], ["Ga", 0.5, 0.3333, 0.4312], ["Ga", 0.6667, 0.6667, 0.4312], ["Ga", 0.8333, 1.0, 0.4312], ["Ga", 0.6667, 0.1667, 0.4312], ["Ga", 0.8333, 0.5, 0.4312], ["Ga", 0.0, 0.8333, 0.4312], ["Ga", 1.0, 0.3333, 0.4312], ["N", 0.0, 0.5, 0.4176], ["N", 0.1667, 0.8333, 0.4176], ["N", 0.0, 0.0, 0.4176], ["N", 0.1667, 0.3333, 0.4176], ["N", 0.3333, 0.6667, 0.4176], ["N", 0.3333, 0.1667, 0.4176], ["N", 0.5, 0.5, 0.4176], ["N", 0.6667, 0.8333, 0.4176], ["N", 0.5, 0.0, 0.4176], ["N", 0.6667, 0.3333, 0.4176], ["N", 0.8333, 0.6667, 0.4176], ["N", 0.8333, 0.1667, 0.4176], ["Ga", 0.0, 0.5, 0.3759], ["Ga", 0.1667, 0.8333, 0.3759], ["Ga", 0.0, 0.0, 0.3759], ["Ga", 0.1667, 0.3333, 0.3759], ["Ga", 0.3333, 0.6667, 0.3759], ["Ga", 0.3333, 0.1667, 0.3759], ["Ga", 0.5, 0.5, 0.3759], ["Ga", 0.6667, 0.8333, 0.3759], ["Ga", 0.5, 0.0, 0.3759], ["Ga", 0.6667, 0.3333, 0.3759], ["Ga", 0.8333, 0.6667, 0.3759], ["Ga", 0.8333, 0.1667, 0.3759], ["N", 0.1667, 0.6667, 0.3623], ["N", 0.3333, 1.0, 0.3623], ["N", 0.1667, 0.1667, 0.3623], ["N", 0.3333, 0.5, 0.3623], ["N", 0.5, 0.8333, 0.3623], ["N", 0.5, 0.3333, 0.3623], ["N", 0.6667, 0.6667, 0.3623], ["N", 0.8333, 1.0, 0.3623], ["N", 0.6667, 0.1667, 0.3623], ["N", 0.8333, 0.5, 0.3623], ["N", 0.0, 0.8333, 0.3623], ["N", 1.0, 0.3333, 0.3623], ["H", 0.3333, 1.0, 0.3406], ["H", 0.1667, 0.1667, 0.3406], ["H", 0.3333, 0.5, 0.3406], ["H", 0.5, 0.8333, 0.3406], ["H", 0.6667, 0.6667, 0.3406], ["H", 0.6667, 0.1667, 0.3406], ["H", 0.8333, 0.5, 0.3406], ["H", 0.0, 0.8333, 0.3406], ["H", 1.0, 0.3333, 0.3406], ["Ga", 0.9948, 0.4994, 0.9999], ["Ga", 0.174, 0.8308, 0.0002], ["Ga", 0.0097, 0.9992, 0.9993], ["Ga", 0.1673, 0.3332, 0.9982], ["Ga", 0.3313, 0.6562, 0.9979], ["Ga", 0.3345, 0.1738, 0.0019], ["Ga", 0.5074, 0.4981, 0.9987], ["Ga", 0.6674, 0.8344, 0.0082], ["Ga", 0.5042, 0.0117, 0.0006], ["Ga", 0.6679, 0.3318, 0.0024], ["Ga", 0.8422, 0.6747, 0.9985], ["Ga", 0.8348, 0.1594, 0.9972], ["N", 0.1693, 0.6605, 0.0137], ["N", 0.3355, 0.0043, 0.014], ["N", 0.1657, 0.1691, 0.0142], ["N", 0.3387, 0.4968, 0.0128], ["N", 0.4973, 0.8345, 0.0117], ["N", 0.5038, 0.3358, 0.0155], ["N", 0.6719, 0.6691, 0.0139], ["N", 0.8396, 0.9978, 0.0139], ["N", 0.6748, 0.1663, 0.0144], ["N", 0.8321, 0.5046, 0.014], ["N", 0.0086, 0.834, 0.0139], ["N", 0.9978, 0.3306, 0.0122], ["Ga", 0.1666, 0.6654, 0.0548], ["Ga", 0.3329, 0.0006, 0.0552], ["Ga", 0.1664, 0.1676, 0.0551], ["Ga", 0.3337, 0.4988, 0.0543], ["Ga", 0.4967, 0.8331, 0.0553], ["Ga", 0.5004, 0.3339, 0.0558], ["Ga", 0.6675, 0.6643, 0.0557], ["Ga", 0.8369, 0.0026, 0.0557], ["Ga", 0.6686, 0.167, 0.0553], ["Ga", 0.8335, 0.5012, 0.0551], ["Ga", 0.0011, 0.8333, 0.0549], ["Ga", 0.9997, 0.3329, 0.054], ["N", 0.0, 0.5, 0.0689], ["N", 0.1667, 0.8333, 0.0689], ["N", 0.0, 0.0, 0.0689], ["N", 0.1667, 0.3333, 0.0689], ["N", 0.3333, 0.6667, 0.0689], ["N", 0.3333, 0.1667, 0.0689], ["N", 0.5, 0.5, 0.0689], ["N", 0.6667, 0.8333, 0.0689], ["N", 0.5, 0.0, 0.0689], ["N", 0.6667, 0.3333, 0.0689], ["N", 0.8333, 0.6667, 0.0689], ["N", 0.8333, 0.1667, 0.0689], ["Ga", 0.0, 0.5, 0.1105], ["Ga", 0.1667, 0.8333, 0.1105], ["Ga", 0.0, 0.0, 0.1105], ["Ga", 0.1667, 0.3333, 0.1105], ["Ga", 0.3333, 0.6667, 0.1105], ["Ga", 0.3333, 0.1667, 0.1105], ["Ga", 0.5, 0.5, 0.1105], ["Ga", 0.6667, 0.8333, 0.1105], ["Ga", 0.5, 0.0, 0.1105], ["Ga", 0.6667, 0.3333, 0.1105], ["Ga", 0.8333, 0.6667, 0.1105], ["Ga", 0.8333, 0.1667, 0.1105], ["N", 0.1667, 0.6667, 0.1241], ["N", 0.3333, 1.0, 0.1241], ["N", 0.1667, 0.1667, 0.1241], ["N", 0.3333, 0.5, 0.1241], ["N", 0.5, 0.8333, 0.1241], ["N", 0.5, 0.3333, 0.1241], ["N", 0.6667, 0.6667, 0.1241], ["N", 0.8333, 1.0, 0.1241], ["N", 0.6667, 0.1667, 0.1241], ["N", 0.8333, 0.5, 0.1241], ["N", 0.0, 0.8333, 0.1241], ["N", 1.0, 0.3333, 0.1241], ["Ga", 0.1667, 0.6667, 0.1658], ["Ga", 0.3333, 1.0, 0.1658], ["Ga", 0.1667, 0.1667, 0.1658], ["Ga", 0.3333, 0.5, 0.1658], ["Ga", 0.5, 0.8333, 0.1658], ["Ga", 0.5, 0.3333, 0.1658], ["Ga", 0.6667, 0.6667, 0.1658], ["Ga", 0.8333, 1.0, 0.1658], ["Ga", 0.6667, 0.1667, 0.1658], ["Ga", 0.8333, 0.5, 0.1658], ["Ga", 0.0, 0.8333, 0.1658], ["Ga", 1.0, 0.3333, 0.1658], ["N", 0.0, 0.5, 0.1794], ["N", 0.1667, 0.8333, 0.1794], ["N", 0.0, 0.0, 0.1794], ["N", 0.1667, 0.3333, 0.1794], ["N", 0.3333, 0.6667, 0.1794], ["N", 0.3333, 0.1667, 0.1794], ["N", 0.5, 0.5, 0.1794], ["N", 0.6667, 0.8333, 0.1794], ["N", 0.5, 0.0, 0.1794], ["N", 0.6667, 0.3333, 0.1794], ["N", 0.8333, 0.6667, 0.1794], ["N", 0.8333, 0.1667, 0.1794], ["Ga", 0.0, 0.5, 0.221], ["Ga", 0.1667, 0.8333, 0.221], ["Ga", 0.0, 0.0, 0.221], ["Ga", 0.1667, 0.3333, 0.221], ["Ga", 0.3333, 0.6667, 0.221], ["Ga", 0.3333, 0.1667, 0.221], ["Ga", 0.5, 0.5, 0.221], ["Ga", 0.6667, 0.8333, 0.221], ["Ga", 0.5, 0.0, 0.221], ["Ga", 0.6667, 0.3333, 0.221], ["Ga", 0.8333, 0.6667, 0.221], ["Ga", 0.8333, 0.1667, 0.221], ["N", 0.1667, 0.6667, 0.2347], ["N", 0.3333, 1.0, 0.2347], ["N", 0.1667, 0.1667, 0.2347], ["N", 0.3333, 0.5, 0.2347], ["N", 0.5, 0.8333, 0.2347], ["N", 0.5, 0.3333, 0.2347], ["N", 0.6667, 0.6667, 0.2347], ["N", 0.8333, 1.0, 0.2347], ["N", 0.6667, 0.1667, 0.2347], ["N", 0.8333, 0.5, 0.2347], ["N", 0.0, 0.8333, 0.2347], ["N", 1.0, 0.3333, 0.2347], ["H", 0.3333, 1.0, 0.2564], ["H", 0.1667, 0.1667, 0.2564], ["H", 0.3333, 0.5, 0.2564], ["H", 0.5, 0.8333, 0.2564], ["H", 0.6667, 0.6667, 0.2564], ["H", 0.6667, 0.1667, 0.2564], ["H", 0.8333, 0.5, 0.2564], ["H", 0.0, 0.8333, 0.2564], ["H", 1.0, 0.3333, 0.2564], ["La", 0.3025, 0.4331, 0.737], ["La", 0.7614, 0.4881, 0.9348], ["O", 0.8143, 0.116, 0.8807], ["O", 0.5622, 0.5273, 0.9614], ["O", 0.5759, 0.2495, 0.9128], ["O", 0.8216, 0.1213, 0.6357], ["La", 0.6039, 0.4319, 0.6902], ["O", 0.2097, 0.9135, 0.8635], ["O", 0.3959, 0.499, 0.8453], ["O", 0.377, 0.3383, 0.8991], ["Ga", 0.6753, 0.5019, 0.7551], ["O", 0.1398, 0.8288, 0.6358], ["O", 0.6272, 0.8307, 0.6389], ["La", 0.3796, 0.3141, 0.806], ["O", 0.6947, 0.62, 0.9051], ["La", 0.1661, 0.175, 0.9286], ["O", 0.6689, 0.3553, 0.731], ["O", 0.5926, 0.8156, 0.9167], ["O", 0.3533, 0.4018, 0.6873], ["La", 0.4096, 0.1395, 0.8751], ["La", 0.9185, 0.779, 0.7173], ["O", 0.929, 0.6909, 0.8492], ["La", 0.9575, 0.6168, 0.8029], ["La", 0.6106, 0.9069, 0.7232], ["Ga", 0.9344, 0.0725, 0.736], ["O", 0.8461, 0.4135, 0.6257], ["O", 0.652, 0.6067, 0.7256], ["Ga", 0.7664, 0.1339, 0.7876], ["O", 0.7953, 0.126, 0.7491], ["O", 0.9617, 0.4997, 0.9618], ["O", 0.1433, 0.7668, 0.6955], ["O", 0.3773, 0.7663, 0.8453], ["O", 0.5204, 0.0401, 0.635], ["La", 0.011, 0.9291, 0.8498], ["O", 0.824, 0.8986, 0.7516], ["O", 0.6422, 0.2051, 0.7868], ["O", 0.2932, 0.0418, 0.9219], ["O", 0.3419, 0.6355, 0.9587], ["Ga", 0.1497, 0.9323, 0.7802], ["O", 0.7412, 0.7965, 0.843], ["O", 0.2019, 0.7013, 0.9041], ["O", 0.2672, 0.6336, 0.636], ["O", 0.2026, 0.8151, 0.9627], ["La", 0.4712, 0.5559, 0.9232], ["Ga", 0.6479, 0.2635, 0.8242], ["O", 0.1909, 0.7864, 0.7883], ["La", 0.9522, 0.3381, 0.8599], ["O", 0.8326, 0.5968, 0.6813], ["Ga", 0.2756, 0.3509, 0.8687], ["La", 0.432, 0.9238, 0.8017], ["O", 0.888, 0.3894, 0.906], ["O", 0.9347, 0.9963, 0.7001], ["O", 0.6725, 0.9663, 0.8057], ["La", 0.6331, 0.9237, 0.8607], ["La", 0.8061, 0.8667, 0.9345], ["O", 0.8135, 0.0997, 0.9597], ["La", 0.4474, 0.1508, 0.7434], ["Ga", 0.6457, 0.003, 0.6558], ["O", 0.4627, 0.9501, 0.8906], ["La", 0.0898, 0.8297, 0.925], ["O", 0.1394, 0.5086, 0.8254], ["Ga", 0.0853, 0.3931, 0.7931], ["Ga", 0.4625, 0.1747, 0.9451], ["O", 0.2162, 0.1859, 0.8494], ["La", 0.7062, 0.7772, 0.7927], ["La", 0.3275, 0.9768, 0.6685], ["O", 0.0656, 0.2523, 0.7286], ["O", 0.8865, 0.5971, 0.7524], ["La", 0.9779, 0.2038, 0.6755], ["O", 0.447, 0.693, 0.7942], ["O", 0.0053, 0.4221, 0.6903], ["O", 0.4865, 0.4856, 0.6376], ["O", 0.7377, 0.0921, 0.69], ["O", 0.5074, 0.0423, 0.9615], ["O", 0.8623, 0.7071, 0.9594], ["La", 0.7264, 0.1611, 0.9219], ["O", 0.46, 0.3669, 0.7574], ["O", 0.158, 0.3357, 0.9591], ["La", 0.8872, 0.3682, 0.7321], ["O", 0.4835, 0.881, 0.6809], ["O", 0.9869, 0.8665, 0.8004], ["O", 0.9267, 0.2435, 0.8076], ["O", 0.4501, 0.9338, 0.7495], ["La", 0.6987, 0.5679, 0.8557], ["La", 0.4224, 0.6507, 0.6683], ["O", 0.9874, 0.9527, 0.9026], ["O", 0.3251, 0.1693, 0.6376], ["O", 0.3455, 0.2182, 0.9642], ["O", 0.4367, 0.1758, 0.6957], ["O", 0.2276, 0.3647, 0.7849], ["O", 0.1541, 0.9298, 0.7414], ["O", 0.8158, 0.4109, 0.835], ["O", 0.1602, 0.3071, 0.6369], ["O", 0.6881, 0.5509, 0.7944], ["O", 0.3208, 0.0836, 0.7913], ["Ga", 0.2917, 0.8127, 0.8729], ["O", 0.3759, 0.6578, 0.719], ["La", 0.2192, 0.731, 0.739], ["La", 0.4062, 0.845, 0.9352], ["La", 0.0222, 0.5999, 0.6613], ["O", 0.0742, 0.4966, 0.7635], ["O", 0.5591, 0.0898, 0.8415], ["O", 0.1472, 0.3704, 0.8907], ["La", 0.1072, 0.484, 0.9313], ["Ga", 0.3243, 0.3243, 0.6517], ["Ga", 0.3351, 0.6036, 0.8247], ["O", 0.5376, 0.328, 0.8407], ["O", 0.6464, 0.3078, 0.9643], ["O", 0.025, 0.9975, 0.9607]]}, "definitions": "The barrier for holes is the channel's valence edge less the insulator's, and that for electrons is the insulator's conduction edge less the channel's. By our own rule, the glass's valence edge passes over one filled level for every 20 anions, which in oxides usually puts it 0.2 to 0.7 eV under the highest, and with nitrogen can put it further. Its conduction edge passes over up to as many empty levels that are spread over fewer than ten atoms.", "run_times": ["r²SCAN and HSE06 on the channel's crystal (4 atoms): 11 s on 16 vCPUs (Intel Xeon).", "melt, quench and vibrations of the glass with PET-MAD, 6 runs (100 atoms): 1,603 to 2,159 s each on 4 vCPUs (AMD EPYC).", "r²SCAN relaxation of the glass in the DFT code, 6 runs (100 atoms): 119 to 457 s each on 16 vCPUs (AMD EPYC, Intel Xeon).", "levels of the glass in the DFT code, once with HSE06 and twice with dielectric-dependent PBE0, 6 runs (100 atoms): 349 to 1,596 s each on 16 vCPUs (AMD EPYC, Intel Xeon).", "melt and quench of the insulator on the channel with PET-MAD, 10 runs (277 atoms): 1,409 to 2,857 s each on 16 vCPUs (AMD EPYC).", "r²SCAN relaxation of the stack in the DFT code, 10 runs (367 atoms): 384 to 1,024 s each on 16 vCPUs (AMD EPYC, Intel Xeon)."]}